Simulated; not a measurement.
{"formula": "BaSi2O5", "space_group": "Pnma", "property": "a calculation that gave no result", "of": {"calculation": "a search for hops in a learned potential", "settings": {"ion": "Ba", "by": "interstitial"}}, "method": {"name": "a search for hops in a learned potential, for the crystal as relaxed in r²SCAN", "program": "UPET 0.3.1, and the DFT code"}, "notes": ["The remaining notes are on the crystal's structure and ground state.", "The gap in r²SCAN is typically 20 to 30% too narrow, by our tests."], "structure": {"cell": {"a": 13.56, "b": 7.699, "c": 4.632}, "sites": [["Ba", "4c", 0.0437, 0.25, 0.2155], ["Si", "8d", 0.1834, 0.5481, 0.6378], ["O", "4c", 0.3383, 0.25, 0.0446], ["O", "8d", 0.0865, 0.0374, 0.7618], ["O", "8d", 0.219, 0.0541, 0.3458]], "relaxed_in": "r²SCAN", "starting_structure": "a measured one from the Crystallography Open Database"}, "ground_state": {"method": "r²SCAN", "program": "dft", "energy_above_hull_meV_per_atom": 0, "magnetic_order": "none"}, "notes_on_the_results": {"notes": ["No barrier is given for interstitial Ba, since the search in the learned potential failed to reach the saddle of a hop that may decide the barrier, and a second search, in PET-OMat, gave no sound path either. So DFT had no sound path to calculate. The search ran in the learned potential PET-MAD, in a supercell of 64 atoms that repeats every 9.0 Å, with the crystal's lattice held. The interstitial and its saddles were then relaxed again in a cell of 256 atoms (16.4 Å), whose energies are given. The potential has no notion of charge. The interstitial is at (0.08, 0.75, 0.16), with 7 O at 2.58 to 2.85 Å and 4 Si at 3.25 Å. Energies are counted from the interstitial's lowest form. The lowest hops are one of 4.63 Å along c, with its saddle at 0.10 eV (3.58 in the smaller cell); one in which 2 atoms move, but not in step, by 5.71 and 2.41 Å, at 0.20 eV (3.66 in the smaller cell); one of 5.46 Å, at 0.52 eV (2.60 in the smaller cell); one in which 2 atoms move together, by 3.37 and 2.41 Å, at 0.75 eV (1.77 in the smaller cell); one in which 2 atoms move, but not in step, by 5.48 and 3.89 Å, at 0.79 eV (2.80 in the smaller cell). Of 11 candidate hops, 7 were followed to a saddle. As the potential relaxes them, without DFT, the hops that it followed to a saddle cross the crystal along c at 0.10 eV, which fails a check and may be far off. That figure doesn't count as a value. Halfway along, and roughly relaxed by the potential in the smaller cell, one hop whose saddle wasn't reached lies at 2.21 eV. The search broke down there, so that is no result. Its band had its highest image at 11.49 eV when given up, which is no result either. The search was then repeated with PET-OMat as the potential. As the potential relaxes them, without DFT, the hops that it followed to a saddle cross the crystal along c at 0.86 eV, which fails a check and may be far off. That figure doesn't count as a value. Halfway along, and roughly relaxed by the potential in the smaller cell, one hop whose saddle wasn't reached lies at 1.18 eV. The search broke down there, so that is no result. Its band had its highest image at 3.69 eV when given up, which is no result either. Every barrier, place, length and energy here, but the perfect crystal's, comes from structures that the learned potential relaxed and DFT didn't. Fixed settings of the search for hops, unless a run says otherwise: BFGS relaxes the defect's forms to 0.015 eV/Å or for 150 steps, whichever comes first. Each hop is first relaxed halfway along, in up to 5 of the roomiest ways past the atoms in between. Only hops that may bear on a barrier, and a few more, get a band, by one of those ways. Another way gets one only if its middle lies below that band's top, so a lower way can be missed. A band starts with 5 to 9 images between its ends, and has springs of 1 eV/Å² and the improved tangent. FIRE moves it to 0.3 eV/Å or for 25 steps, and then, with its top image climbing and looser limits for the others, to 0.04 eV/Å or for 80 steps. A band that passes a resting place is split there. A top image that hasn't settled is then moved on its own, by BFGS. A hop is given up if its ends relax to other places, if over 0.12 eV/Å is left on its top image, or if an atom jumps over 2.2 Å between images. In a larger cell BFGS relaxes each form and saddle to 0.01 eV/Å or for 110 steps, with a saddle kept from moving along its band. Any band still running 120 minutes into the search is stopped, and so is any relaxation at 180 minutes. Within one search, any second potential only recalculates the energies, with no atom moved, and its figures aren't given here."]}, "run_times": {"this_calculation": ["The learned potential PET-MAD, relaxations and nudged elastic bands for an interstitial's hops, then single points of the smaller cell in PET-OMat (65 atoms, at least 7 paths, minima and saddles relaxed again with 257 atoms): 62 min on 16 vCPUs (AMD EPYC).", "The learned potential PET-OMat, relaxations and nudged elastic bands for an interstitial's hops, then single points of the smaller cell in PET-MAD (65 atoms, at least 7 paths, minima and saddles relaxed again with 257 atoms): 24 min on 16 vCPUs (Intel Xeon).", "Together these used 23 vCPU-hours."]}}